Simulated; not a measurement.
{"step": "Si3H8* → SiH3SiH2* + SiH3*", "covered_by": "Si*, 18 in the cell, or 16.1 a nm²", "face": "CoSi₂(111)", "about": "Part of a network of reactions for the thermal atomic layer deposition of CoSi2 on itself. The slab was cut from the crystal at rev-vdW-DF2's lattice (a = 5.349 Å), and is 10.7 Å thick, with its lowest 50% of atoms held and Si outermost. In rev-vdW-DF2 it had the lowest surface energy of 18 endings of 9 low-index faces that aren't polar, each in its smallest cell, at chemical potentials midway between those of the film's equilibria with its two neighbouring solids. In rev-vdW-DF2's tests of this slab with Cl, CO and an adatom, a finer k-mesh than the energies' moved an energy of adsorption by up to 0.02 eV (1.6%), a wider cell (where the site was the same) by 0.01 eV (1.2%), and more held layers by 0.09 eV (7.5%), where the percentages are of those energies' mean size.", "method": "Plane-wave PAW DFT in our DFT code. rev-vdW-DF2 made the structures and vibrations, from starts that learned potentials proposed, and r²SCAN+rVV10, optB88-vdW and RPBE are single points on those structures. optB88-vdW is close kin to rev-vdW-DF2, so their agreement shows little. RPBE has no dispersion, so it binds large fragments too weakly, to the slab and to each other. A star marks what is adsorbed. Energies are electronic, with no zero-point energy unless they say so. PET-MAD ran with D3 dispersion. The slab is Co36Si72, with its lowest 54 atoms held, in a cell of 1.12 nm² by 30 Å, with a dipole correction. Its k-mesh is 2×2 shifted for structures and 3×3 shifted for energies, which are extrapolated from a Gaussian smearing of 0.2 eV. Each energy had a search for lower electronic states. rev-vdW-DF2's also tested for a magnet, and the other methods have spin only where it found one. In a bond or a structure the slab's atoms are marked (s) and the layer's (l), and z is from the slab's highest atom under the layer alone. Atoms count as bonded within 1.22 times the sum of their covalent radii plus 0.1 Å, and hollows of different stacking aren't told apart. Wavenumbers are with the slab held still, so by the reduced mass the stretch of a bond to one of its atoms is too low, by up to about half where that atom is much the lighter. The layer is held still too, so the stretch of a heavy atom's bond to one of its light atoms can be several times too low. The layer serves as the surface. Its atoms stay near their places in the lowest arrangement found in which all touch the slab, and none of the slab's moves by over about 1.8 Å. Each energy is taken against that layer alone. Whatever the equation names is added to the whole layer. Whether such a layer would form, or last at a process's temperature, isn't tested here. Each reactant and product is at its lowest found, in a cell of its own with the whole layer. But Si3H8* was sought by landing the free molecule, so a lower form may lie behind a barrier. A path may pass through such a form, and the values still count from the given one.", "the_layer_alone_in_rev-vdW-DF2": {"copies_by_their_bonds": {"Si to 1 Si": 9, "Si to 1 Co and 3 Si": 9}, "contacts_of_bonding_length_between_copies": {"Si–Si": 27}}, "search": "The learned potential PET-MAD began 18 scans and 40 guesses with the bonds half made, and refined the lowest. DFT tried 1 of its lowest paths, and a lower one may exist. Moves between sites are taken to be faster than the step.", "known_errors": ["Against 15 barriers of small molecules on Ru, Rh, Ir and NiAl, derived from measurements (three are those of functionals that match molecular beams, one of them RPBE), the mean absolute error was 0.41 eV (46% of the mean size) in rev-vdW-DF2, 0.50 (55%) in r²SCAN+rVV10, 0.35 (39%) in optB88-vdW and 0.16 (18%) in RPBE. On average rev-vdW-DF2 put the 7 from the gas 0.56 eV (77%) too low, the 5 splittings on the surface 0.29 eV (31%) too low and the 3 recombinations 0.28 eV (22%) too high. In rev-vdW-DF2, 29 differences between them of over 0.2 eV (0.87 on average) were 58% off, and 86% had the right sign. So rev-vdW-DF2 missed our pass mark (0.2 eV and 25%, with differences under 50% off and 85% right in sign). RPBE met it. Trends between faces are barely tested. No measured case had a halogen, a precursor or a large ligand, or was on Mo or a silicide.", "That check is of clean faces. Among spectators only two values were checked, water's binding among O on Ru and CO's barrier to burning among O on Rh (with 0.44 of a layer, against the measured 0.5), and the mean absolute error was 0.18 eV (20% of the mean size) in rev-vdW-DF2, 0.33 (37%) in r²SCAN+rVV10, 0.18 (21%) in optB88-vdW and 0.27 (30%) in RPBE. These are too few for a pass.", "A lower arrangement may exist. A fragment that is no step's reactant has seldom had such a start.", "Of 161 random states and tops on covered faces, a search twice as long from another seed found one lower by over 0.1 eV for 29 (18%), by 1.12 eV at most, and only a higher one for 25. It found one for 1 of the 2 that had none.", "In 14 random cases with no spin in the narrower cells, VASP's r²SCAN+rVV10 gave the saddles' heights over their two ends within 0.008 eV of this program's on average (1.0% of their mean size), and 0.04 eV at worst."], "outcome": "The top is a saddle that was converged on DFT's forces, with a negative curvature along its mode. DFT relaxations from its two sides gave the structures before and after it. Those could stop at 0.05 eV/Å, so either may be a shelf and no true minimum.", "top_above_the_reactants_eV": {"covered": {"rev-vdW-DF2": 0.94, "r²SCAN+rVV10": 0.91, "optB88-vdW": 1.03, "RPBE": 1.15, "range": "0.24 eV, 24% of their mean size (0.12 eV without RPBE)"}, "clean": {"rev-vdW-DF2": 0.76, "r²SCAN+rVV10": 0.73, "optB88-vdW": 0.88, "RPBE": 0.97}}, "top_above_the_free_molecule_eV": {"covered": {"rev-vdW-DF2": 0.45, "r²SCAN+rVV10": 0.43, "optB88-vdW": 0.45, "RPBE": 1.43, "range": "1.00 eV, 145% of their mean size (0.02 eV without RPBE)", "signs": "agree"}, "clean": {"rev-vdW-DF2": 0.24, "r²SCAN+rVV10": 0.24, "optB88-vdW": 0.26, "RPBE": 1.26}}, "top_above_the_products_eV": {"covered": {"rev-vdW-DF2": 2.1, "r²SCAN+rVV10": 2.3, "optB88-vdW": 2.18, "RPBE": 2.2, "range": "0.20 eV, 9% of their mean size (0.20 eV without RPBE)"}, "clean": {"rev-vdW-DF2": 2.59, "r²SCAN+rVV10": 3.16, "optB88-vdW": 2.3, "RPBE": 2.45}}, "reaction_energy_eV": {"covered": {"rev-vdW-DF2": -1.16, "r²SCAN+rVV10": -1.39, "optB88-vdW": -1.15, "RPBE": -1.05, "range": "0.34 eV, 29% of their mean size (0.24 eV without RPBE)", "signs": "agree"}, "clean": {"rev-vdW-DF2": -1.83, "r²SCAN+rVV10": -2.43, "optB88-vdW": -1.42, "RPBE": -1.48}}, "rise_of_the_top_from_the_clean_face_eV": {"rev-vdW-DF2": 0.22, "r²SCAN+rVV10": 0.19, "optB88-vdW": 0.19, "RPBE": 0.18, "range": "0.04 eV, 21% of their mean size (0.03 eV without RPBE)", "signs": "agree"}, "rates": {"about": "By transition-state theory, at kT/h over the highest in free energy of the top and the two sides, with no tunnelling, diffusion or count of equivalent paths. Where two fragments meet, a constant is per site, and is to be multiplied by both coverages. The adsorbate's atoms vibrate harmonically on a rigid slab, with imaginary modes and those under 50 cm⁻¹ raised to that, which understates the entropy of what is loosely bound. They leave out the layer's own vibrations and the entropy of its arrangements.", "°C": [200, 300, 400], "forward": {"rev-vdW-DF2_zero_point_change_to_the_top_eV": -0.04, "rev-vdW-DF2_prefactor_over_the_top_at_300_°C_per_s": "1.1e+12", "log10_rate_constant_per_s": {"rev-vdW-DF2": [2.5, 4.1, 5.3], "r²SCAN+rVV10": [2.8, 4.4, 5.6], "optB88-vdW": [1.5, 3.3, 4.6], "RPBE": [0.2, 2.3, 3.7], "range": [2.6, 2.1, 1.9], "range_without_RPBE": [1.3, 1.1, 1.0]}}, "backward": {"rev-vdW-DF2_zero_point_change_to_the_top_eV": -0.04, "rev-vdW-DF2_prefactor_over_the_top_at_300_°C_per_s": "1.2e+12", "log10_rate_constant_per_s": {"rev-vdW-DF2": [-9.9, -6.0, -3.3], "r²SCAN+rVV10": [-12.0, -7.8, -4.8], "optB88-vdW": [-10.7, -6.7, -3.9], "RPBE": [-10.9, -6.9, -4.1], "range": [2.1, 1.8, 1.5], "range_without_RPBE": [2.1, 1.8, 1.5]}}, "from_the_gas": {"about": "Of an ideal gas that is trapped at every collision, and then either leaves or takes this step, on 15 sites a nm².", "collisions_per_site_and_s_at_10_Pa": [8400.0, 7600.0, 7000.0], "log10_chance_per_collision": {"rev-vdW-DF2": [-9.3, -8.4, -7.6], "r²SCAN+rVV10": [-9.1, -8.1, -7.5], "optB88-vdW": [-9.2, -8.3, -7.6], "RPBE": [-19.8, -17.0, -15.0], "range": [10.7, 8.9, 7.5], "range_without_RPBE": [0.2, 0.3, 0.1]}}}, "in_rev-vdW-DF2": {"apart": {"Si3H8*": "no bond to the slab", "SiH3SiH2*": "Si to 1 Si", "SiH3*": "Si to 1 Si"}, "along_the_path": {"before": {"eV_against_the_top_on_the_structures_mesh": -0.91, "parting_Si1–Si5_Å": 2.35, "bonded": "no bond to the slab"}, "top": {"eV_against_the_top_on_the_structures_mesh": 0.0, "parting_Si1–Si5_Å": 2.59, "bonded": "Si to 1 Si (×2)"}, "after": {"eV_against_the_top_on_the_structures_mesh": -2.02, "parting_Si1–Si5_Å": 4.28, "bonded": "Si to 1 Si (×2)"}}, "at_the_top": {"bonds_to_the_slab_Å": {"Si1–Si(l)": [2.69], "Si5–Si(l)": [2.68]}, "own_bonds_Å": {"Si1–H2": 1.5, "Si1–H3": 1.51, "Si1–H4": 1.52, "Si1–Si5": 2.59, "Si5–H6": 1.51, "Si5–H7": 1.51, "Si5–Si8": 2.35, "Si8–H9": 1.5, "Si8–H10": 1.49, "Si8–H11": 1.5}, "bader_charge_e": -0.07, "bader_charges_e": {"Si1": 1.85, "Si5": 1.18, "Si8": 1.97}, "work_function_eV": {"the_layer_alone": 5.13, "with_it": 5.09}, "wavenumbers_cm-1": "290i 36 47 55 72 100 130 151 182 263 381 408 425 478 497 510 589 615 806 836 855 899 906 939 953 1971 1994 2004 2012 2113 2134 2138 2149", "structure_Å": "Si1 0.00 0.00 5.09; H2 -1.29 0.43 5.71; H3 0.78 1.20 4.60; H4 0.90 -0.42 6.23; Si5 0.03 -2.59 5.06; H6 -0.89 -2.22 6.20; H7 -0.71 -3.79 4.51; Si8 2.13 -3.22 5.92; H9 3.15 -2.19 5.55; H10 2.12 -3.38 7.41; H11 2.53 -4.52 5.28; Si(l) -0.88 0.32 2.57; Si(l) 0.96 -2.83 2.56"}}, "notes": ["Si3H8* is taken as it lands from the gas, with no full bond from its Si to the slab. A form with one may be much lower, and may be the one in which it lands on another face.", "In RPBE the reactant lies above the free molecule at this structure, so barriers and rates from that state mean little there."], "notes_on_the_results": {"doubts": ["SiH3SiH2* on the clean face is 0.34 eV higher in rev-vdW-DF2 in the lowest pose found with no bond past the usual limit."]}, "run_times": ["a search for a fragment's layers with the learned potential PET-MAD (134 atoms): 4,875 s on 16 vCPUs (AMD EPYC).", "anneals by molecular dynamics, and relaxations with a learned potential, and not DFT (126 atoms): 145 s on one shared H100.", "relaxations with a learned potential, and not DFT (126 atoms): 2 s on one shared H100.", "rev-vdW-DF2 relaxation of a slab in our DFT code, 2 runs (126 atoms): 55 to 87 s each on 16 vCPUs (AMD EPYC).", "rev-vdW-DF2 single point on a slab in our DFT code, with a search for lower electronic states, 4 runs (126 to 137 atoms): 33 to 726 s each on 16 vCPUs (AMD EPYC, Intel Xeon).", "a search for a fragment's poses with the learned potential PET-MAD (137 atoms): 1,101 s on 16 vCPUs (AMD EPYC).", "a search for a step's saddles with the learned potential PET-MAD (137 atoms): 6,023 s on 16 vCPUs (Intel Xeon).", "rev-vdW-DF2 search for a saddle and its ends in our DFT code, with the learned potential PET-MAD choosing the steps (137 atoms): 696 s on 16 vCPUs (AMD EPYC).", "r²SCAN+rVV10 single point on a slab in our DFT code, with a search for lower electronic states, 2 runs (126 to 137 atoms): 220 to 519 s each on 16 vCPUs (AMD EPYC, Intel Xeon).", "optB88-vdW single point on a slab in our DFT code, with a search for lower electronic states, 2 runs (126 to 137 atoms): 64 to 188 s each on 16 vCPUs (AMD EPYC, Intel Xeon).", "RPBE single point on a slab in our DFT code, with a search for lower electronic states, 2 runs (126 to 137 atoms): 60 to 98 s each on 16 vCPUs (AMD EPYC, Intel Xeon).", "rev-vdW-DF2 force constants of an adsorbate by finite differences in our DFT code, 2 runs (137 atoms): 545 to 1,294 s each on 16 vCPUs (AMD EPYC, Intel Xeon)."]}